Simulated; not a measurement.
{"formula": "LaCuTeS", "space_group": "P2_1/c", "property": "point defect", "of": {"defect": "Te vacancy"}, "method": {"name": "HSE06 supercell at one k-point, with the atoms held where r²SCAN left them after a search in PBEsol, and corrected for its size", "program": "VASP 6.6.1, with our DFT code for the band gap and the permittivities, and pydefect 0.10.1 for the correction", "known_error": "Seven anion vacancies' levels were 0.5 eV from measured ones on average."}, "notes": ["Charges from +2 to 0 were calculated, in a supercell of 48 atoms whose images lie 10.2 Å apart. There, at one mean-value k-point, away from Γ, VASP relaxed seven defect structures with PBEsol, and then, with r²SCAN, the best at each charge that the defect held. A relaxation stops, often at its first step in the second functional, once it is predicted to gain under 4 meV more in the first or 8 meV in the second, and that gain is counted. One that runs out of steps may have up to 50 meV left. The size correction (after Kumagai and Oba) uses a static permittivity of 20 to 26 by axis.", "Only the nearest neighbours are listed, so longer bonds may be left out.", "The remaining notes are on the crystal's structure and ground state.", "r²SCAN puts Cu's and Ag's filled d levels too high, so such a compound's gap is typically 0.6 to 1.1 eV too narrow, and can close.", "With spin–orbit coupling a gap in r²SCAN is usually too narrow, so it needn't be nearer the real one than the gap without."], "caution": "Some of these results are doubtful; see the notes after them.", "structure": {"cell": {"a": 6.514, "b": 7.792, "c": 7.512, "beta": 94.69}, "sites": [["La", "4e", 0.1428, 0.0292, 0.2765], ["Cu", "4e", 0.4289, 0.6541, 0.4564], ["Te", "4e", 0.3805, 0.1088, 0.7228], ["S", "4e", 0.0948, 0.7277, 0.4999]], "relaxed_in": "r²SCAN", "starting_structure": "a measured one from the Crystallography Open Database"}, "values": {"host_band_gap_eV": 1.07, "stable_charges": [2, 0], "further_charges_may_be_stable": true, "transition_levels": [{"charges": "+2/0", "above_valence_band_eV": 0.84, "below_conduction_band_eV": 0.22}]}, "ground_state": {"method": "r²SCAN", "program": "our DFT code", "energy_above_hull_meV_per_atom": 0, "magnetic_order": "none"}, "notes_on_the_results": {"notes": ["VASP then ran HSE06 on three of the defect's structures and on the perfect cell, with the atoms held. Those are the states that were stable in r²SCAN or might become so, and the hybrid hasn't tested any other charge. The valence-band top is the perfect cell's highest level, moved by r²SCAN's step from its k-point to the true top, and the gap of 1.1 eV is HSE06's by our DFT code. These values leave out spin–orbit coupling, which narrows the ground state's gap by 0.14 eV.", "As the Fermi level rises through the gap, the defect's charge goes from +2 to 0. (+2/0) lies 0.84 eV above the valence-band top and 0.22 eV below the conduction-band bottom. It takes more than one electron at once (negative U), and there the charge +1 lies 0.12 eV higher. No negative state was found to be stable in the gap.", "Counting from the valence-band top, the study from r²SCAN's energies, in the same gap, has (+2/0) at 0.77 eV.", "At a charge of +2, one Cu atom nearby moves 1.4 Å away from the site, and then has 1 S at 2.26 Å and 3 Te at 2.57 to 2.72 Å, while one other Cu atom moves 1.1 Å away from the site. At a charge of 0, its 3 nearest Cu (at first 2.64 to 2.70 Å away) move by up to 0.3 Å outwards and 0.4 Å inwards.", "Much of the conduction-band bottom lies on La, whose 4f levels r²SCAN misplaces, so the defect's levels are less sure than usual. No run was made at a negative charge, since the search stops where PBEsol shows no level of the defect's own for more electrons, so such a state isn't ruled out."]}, "run_times": {"this_property": ["Our DFT code, r²SCAN single point (16 atoms, 24 k-points): 17 s on 4 vCPUs (AMD EPYC).", "Our DFT code, HSE06 single point, 2 runs (16 atoms, 48 k-points): 2.9 min each on 32 vCPUs (AMD EPYC).", "Our DFT code, r²SCAN single point with band energies (16 atoms, 54 k-points, bands at 4 k-points): 23 s on 4 vCPUs (AMD EPYC).", "Our DFT code, r²SCAN DFPT Γ-point phonons, permittivity and Born charges with their ground state (16 atoms, 112 k-points, further k-points of its own for the field's response): 10 min on 16 vCPUs (AMD EPYC).", "pydefect, finite-size charge corrections, 8 runs: 2 to 3 s each on 4 vCPUs (AMD EPYC), summing to 22 s.", "Its runs, timed or not, include those on the perfect crystal, and the semilocal search for the defect's structures."]}}